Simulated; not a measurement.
{"layers_of": "NH3", "formula": "H3N", "series": "Only the coverage changes.", "face": "CsCl-type RuSi(110)", "about": "Part of a network of reactions for the thermal atomic layer deposition of RuSi on itself. The slab was cut from the crystal at rev-vdW-DF2's lattice (a = 2.931 Å), and is 6.3 Å thick, with its lowest 50% of atoms held and Ru and Si outermost. In rev-vdW-DF2 it had the lowest surface energy of 8 endings of 5 low-index faces that aren't polar, each in its smallest cell, at chemical potentials midway between those of the film's equilibria with its two neighbouring solids. In rev-vdW-DF2's tests of this slab with Cl, CO and an adatom, a finer k-mesh than the energies' moved an energy of adsorption by up to 0.03 eV (1.5%), a wider cell (where the site was the same) by 0.02 eV (1.1%), and more held layers by 0.04 eV (2.2%), where the percentages are of those energies' mean size. The film is taken to be this form of the crystal, though it may grow in another, or be amorphous.", "method": "Plane-wave PAW DFT in our DFT code. rev-vdW-DF2 made the structures and vibrations, from starts that learned potentials proposed, and r²SCAN+rVV10, optB88-vdW and RPBE are single points on those structures. optB88-vdW is close kin to rev-vdW-DF2, so their agreement shows little. RPBE has no dispersion, so it binds large fragments too weakly, to the slab and to each other. A star marks what is adsorbed. Energies are electronic, with no zero-point energy unless they say so. PET-MAD ran with D3 dispersion. The slab is Ru32Si32, with its lowest 32 atoms held, in a cell of 0.97 nm² by 22.5 Å, with a dipole correction. Its k-mesh is 2×2 shifted for structures and 3×3 for energies, which are extrapolated from a Gaussian smearing of 0.2 eV. Each energy had a search for lower electronic states. rev-vdW-DF2's also tested for a magnet, and the other methods have spin only where it found one. Each layer is the lowest that was found with every copy whole and touching the slab, and with no atom of the slab over about 1.8 Å from its site. It has to repeat with the cell, so an order that doesn't fit is missed. Copies may not come within bonding distance, of about 1.25 single bonds, except by metal, Si or B atoms, or as bare P. Nothing here tests a layer against breaking up, or against a compound of the film.", "known_errors": ["Against 9 binding energies of H, O and small molecules on Ru, Rh and Ir, derived from measurements, the mean absolute error was 0.33 eV (29% of the mean size) in rev-vdW-DF2, 0.49 (43%) in r²SCAN+rVV10, 0.33 (29%) in optB88-vdW and 0.29 (25%) in RPBE. In rev-vdW-DF2, all of them were too strong. RPBE's error is mostly that of NH₃ and two alkanes, which it binds too weakly or not at all. In rev-vdW-DF2, 7 differences between them of over 0.2 eV (0.61 on average) were 25% off, and 100% had the right sign. So rev-vdW-DF2 missed our pass mark (0.2 eV and 25%, with differences under 50% off and 85% right in sign). Trends between faces are barely tested. No measured case had a halogen, a precursor or a large ligand, or was on Mo or a compound.", "Against the 7 densest layers seen in vacuum on Ru and Rh, the mean absolute error was 0.10 of a layer (17% of the mean size) in rev-vdW-DF2, 0.14 (23%) in r²SCAN+rVV10, 0.10 (17%) in optB88-vdW and 0.08 (14%) in RPBE. Ours end where one more molecule binds by under 30 kT, partly at assumed temperatures, and Cl's and Br's were 56% and 31% too dense in rev-vdW-DF2, though slow sticking may limit the measured ones. Against 2 measured falls of binding with coverage on Ru, the mean absolute error was 0.18 eV (41% of the mean size) in rev-vdW-DF2, 0.15 (34%) in r²SCAN+rVV10, 0.18 (40%) in optB88-vdW and 0.07 (16%) in RPBE. So rev-vdW-DF2 met our pass mark (20% in the layers, and 0.2 eV and 50% in the falls). No measured case was of a large ligand, or on Mo or a compound.", "For 42 random fragments and faces, a search twice as long from another seed differed by 0.010 eV a copy on average over 216 counts (4% of their mean change with coverage), and 0.24 at worst, where no atom of the slab had moved by over 0.8 Å. Where one had, it was 0.037 eV a copy on average over 69 counts (11% of their mean change with coverage), and 0.23 at worst.", "In 54 random cases with no spin in the narrower cells, VASP's r²SCAN+rVV10 gave the changes in a copy's mean energy with coverage within 0.011 eV of this program's on average (2.4% of their mean size), and 0.05 eV at worst."], "search": "At each count the learned potential PET-MAD began 64 to 96 relaxations, of ordered and random arrangements and of changes to the lowest. Another learned potential also ranked the lowest, with short anneals. DFT relaxed up to 4 of each count, and a lower one may exist.", "reaction": "NH3(g) → NH3*", "how_to_read": "A further copy's energy is the mean for those added since the row before. Structures have z from the clean slab's highest atom, and leave out H. Distances between copies leave out H. Only the last listed copy vibrates, with everything else still, and it needn't be a typical one.", "clean_face_in_rev-vdW-DF2": {"sides_Å": [[10.15, 0.0], [-3.38, 9.57]], "repeats_of_its_smallest_cell": 8, "work_function_eV": 5.14, "highest_atoms_Å": "Si 6.77 5.98 -2.09; Si 1.69 5.98 -2.09; Si 5.08 3.59 -2.09; Si 8.46 1.20 -2.09; Si 0.00 3.59 -2.09; Si 3.38 1.20 -2.09; Si 3.38 8.38 -2.09; Si -1.69 8.37 -2.09; Ru 4.23 5.98 -2.18; Ru -0.85 5.98 -2.18; Ru 2.54 3.59 -2.18; Ru 5.92 1.20 -2.18; Ru 7.61 3.59 -2.18; Ru 0.85 1.20 -2.18; Ru 0.85 8.37 -2.18; Ru 5.92 8.37 -2.18; Si 5.08 7.18 0.00; Si 0.00 7.18 0.00; Si 3.39 4.79 0.00; Si 6.77 2.39 0.00; Si -1.69 4.79 0.00; Si 1.69 2.39 0.00; Si 5.08 0.00 0.00; Si 0.00 0.00 0.00; Ru 5.92 4.79 -0.15; Ru 0.85 4.79 -0.15; Ru 4.23 2.39 -0.15; Ru 7.62 0.00 -0.15; Ru -0.85 2.39 -0.15; Ru 2.54 0.00 -0.15; Ru 2.54 7.18 -0.15; Ru -2.54 7.18 -0.15"}, "layers": [{"copies": 1, "per_nm²": 1.0, "each_further_copy_eV": {"rev-vdW-DF2": -0.99, "r²SCAN+rVV10": -1.1, "optB88-vdW": -0.96, "RPBE": -0.51, "range": "0.59 eV, 66% of their mean size (0.14 eV without RPBE)", "signs": "agree"}, "in_rev-vdW-DF2": {"copies_by_their_bonds": {"N to 1 Ru": 1}, "bonds_to_the_slab_Å": {"N–Ru": "2.23"}, "mean_bader_charge_e": 0.14, "work_function_eV": 4.19, "largest_move_of_a_slab_atom_Å": 0.12, "the_last_copy's_wavenumbers_cm-1": "46 113 128 329 607 614 1165 1591 1594 3326 3438 3446", "structure_Å": "N 5.96 4.80 2.20"}}, {"copies": 2, "per_nm²": 2.1, "each_further_copy_eV": {"rev-vdW-DF2": -0.83, "r²SCAN+rVV10": -0.95, "optB88-vdW": -0.79, "RPBE": -0.33, "range": "0.62 eV, 86% of their mean size (0.16 eV without RPBE)", "signs": "agree"}, "mean_of_all_copies_eV": {"rev-vdW-DF2": -0.91, "r²SCAN+rVV10": -1.03, "optB88-vdW": -0.87, "RPBE": -0.42}, "in_rev-vdW-DF2": {"copies_by_their_bonds": {"N to 1 Ru": 2}, "bonds_to_the_slab_Å": {"N–Ru": "2.23"}, "to_the_nearest_other_copy_Å": "5.86", "mean_bader_charge_e": 0.11, "work_function_eV": 3.41, "largest_move_of_a_slab_atom_Å": 0.09, "the_last_copy's_wavenumbers_cm-1": "67 117 134 325 593 611 1136 1583 1588 3319 3435 3443", "structure_Å": "N -2.50 7.19 2.18; N 4.22 2.44 2.18"}}, {"copies": 3, "per_nm²": 3.1, "each_further_copy_eV": {"rev-vdW-DF2": -0.69, "r²SCAN+rVV10": -0.73, "optB88-vdW": -0.67, "RPBE": -0.17, "range": "0.56 eV, 99% of their mean size (0.06 eV without RPBE)", "signs": "agree"}, "mean_of_all_copies_eV": {"rev-vdW-DF2": -0.84, "r²SCAN+rVV10": -0.93, "optB88-vdW": -0.81, "RPBE": -0.34}, "in_rev-vdW-DF2": {"copies_by_their_bonds": {"N to 1 Ru": 3}, "bonds_to_the_slab_Å": {"N–Ru": "2.24 to 2.25"}, "to_the_nearest_other_copy_Å": "4.93 to 4.94", "mean_bader_charge_e": 0.07, "work_function_eV": 3.02, "largest_move_of_a_slab_atom_Å": 0.09, "the_last_copy's_wavenumbers_cm-1": "57 113 141 313 582 585 1098 1568 1581 3293 3415 3432", "structure_Å": "N 4.29 2.34 2.18; N 7.68 7.13 2.18; N 9.23 2.45 2.19"}}, {"copies": 4, "per_nm²": 4.1, "each_further_copy_eV": {"rev-vdW-DF2": -0.66, "r²SCAN+rVV10": -0.71, "optB88-vdW": -0.64, "RPBE": -0.12, "range": "0.59 eV, 111% of their mean size (0.07 eV without RPBE)", "signs": "agree"}, "mean_of_all_copies_eV": {"rev-vdW-DF2": -0.79, "r²SCAN+rVV10": -0.87, "optB88-vdW": -0.76, "RPBE": -0.28}, "in_rev-vdW-DF2": {"copies_by_their_bonds": {"N to 1 Ru": 4}, "bonds_to_the_slab_Å": {"N–Ru": "2.24"}, "to_the_nearest_other_copy_Å": "4.93", "mean_bader_charge_e": 0.04, "work_function_eV": 2.72, "largest_move_of_a_slab_atom_Å": 0.08, "the_last_copy's_wavenumbers_cm-1": "69 116 143 316 585 592 1089 1564 1577 3284 3411 3425", "structure_Å": "N 4.16 2.46 2.17; N 7.55 7.24 2.17; N 9.39 2.35 2.17; N 2.62 7.14 2.17"}}, {"copies": 5, "per_nm²": 5.1, "each_further_copy_eV": {"rev-vdW-DF2": -0.18, "r²SCAN+rVV10": -0.24, "optB88-vdW": -0.17, "RPBE": 0.38, "range": "0.62 eV, 256% of their mean size (0.07 eV without RPBE)", "signs": "differ, but only by RPBE's"}, "mean_of_all_copies_eV": {"rev-vdW-DF2": -0.67, "r²SCAN+rVV10": -0.75, "optB88-vdW": -0.65, "RPBE": -0.15}, "in_rev-vdW-DF2": {"copies_by_their_bonds": {"N to 1 Ru": 5}, "bonds_to_the_slab_Å": {"N–Ru": "2.25 to 2.30"}, "to_the_nearest_other_copy_Å": "3.22 to 4.32", "mean_bader_charge_e": 0.01, "work_function_eV": 2.55, "largest_move_of_a_slab_atom_Å": 0.09, "the_last_copy's_wavenumbers_cm-1": "95 132 168 274 475 513 1060 1577 1583 3293 3405 3461", "structure_Å": "N 9.13 2.15 2.19; N 7.49 7.26 2.18; N 4.36 2.30 2.18; N 2.75 7.49 2.21; N 0.86 4.76 2.22"}}, {"copies": 6, "per_nm²": 6.2, "each_further_copy_eV": {"rev-vdW-DF2": -0.15, "r²SCAN+rVV10": -0.18, "optB88-vdW": -0.16, "RPBE": 0.45, "range": "0.63 eV, 268% of their mean size (0.03 eV without RPBE)", "signs": "differ, but only by RPBE's"}, "mean_of_all_copies_eV": {"rev-vdW-DF2": -0.58, "r²SCAN+rVV10": -0.65, "optB88-vdW": -0.56, "RPBE": -0.05}, "in_rev-vdW-DF2": {"copies_by_their_bonds": {"N to 1 Ru": 6}, "bonds_to_the_slab_Å": {"N–Ru": "2.29 to 2.30"}, "to_the_nearest_other_copy_Å": "3.24 to 3.29", "mean_bader_charge_e": -0.02, "work_function_eV": 2.55, "largest_move_of_a_slab_atom_Å": 0.12, "the_last_copy's_wavenumbers_cm-1": "109 165 227 259 533 543 1083 1553 1579 3196 3317 3374", "structure_Å": "N 0.64 4.95 2.21; N 9.16 2.10 2.21; N 2.92 7.25 2.20; N -0.64 9.40 2.21; N -2.92 7.10 2.20; N 4.37 2.68 2.21"}}, {"copies": 7, "per_nm²": 7.2, "each_further_copy_eV": {"rev-vdW-DF2": 0.02, "r²SCAN+rVV10": -0.08, "optB88-vdW": 0.02, "RPBE": 0.72, "range": "0.80 eV, 381% of their mean size (0.10 eV without RPBE)", "signs": "differ, but only by RPBE's"}, "mean_of_all_copies_eV": {"rev-vdW-DF2": -0.5, "r²SCAN+rVV10": -0.57, "optB88-vdW": -0.48, "RPBE": 0.06}, "in_rev-vdW-DF2": {"copies_by_their_bonds": {"N to 1 Ru": 7}, "bonds_to_the_slab_Å": {"N–Ru": "2.27 to 2.35"}, "to_the_nearest_other_copy_Å": "3.07 to 3.30", "mean_bader_charge_e": -0.04, "work_function_eV": 2.49, "largest_move_of_a_slab_atom_Å": 0.15, "the_last_copy's_wavenumbers_cm-1": "155 200 261 281 503 521 1063 1567 1580 3222 3343 3360", "structure_Å": "N 7.20 7.48 2.20; N -0.79 2.07 2.19; N 2.93 7.31 2.23; N 2.95 -0.32 2.22; N 0.63 4.95 2.19; N 6.33 4.51 2.21; N 3.92 2.61 2.18"}}, {"copies": 8, "per_nm²": 8.2, "each_further_copy_eV": {"rev-vdW-DF2": -0.02, "r²SCAN+rVV10": -0.09, "optB88-vdW": -0.02, "RPBE": 0.72, "range": "0.81 eV, 381% of their mean size (0.07 eV without RPBE)", "signs": "differ, but only by RPBE's"}, "mean_of_all_copies_eV": {"rev-vdW-DF2": -0.44, "r²SCAN+rVV10": -0.51, "optB88-vdW": -0.42, "RPBE": 0.14}, "in_rev-vdW-DF2": {"copies_by_their_bonds": {"N to 1 Ru": 8}, "bonds_to_the_slab_Å": {"N–Ru": "2.32"}, "to_the_nearest_other_copy_Å": "3.06 to 3.07", "mean_bader_charge_e": -0.06, "work_function_eV": 2.44, "largest_move_of_a_slab_atom_Å": 0.15, "the_last_copy's_wavenumbers_cm-1": "177 200 236 265 479 509 1069 1556 1573 3197 3325 3334", "structure_Å": "N 5.55 5.05 2.19; N -2.17 6.92 2.19; N 4.60 2.13 2.19; N 2.17 7.44 2.19; N 8.94 2.65 2.19; N 1.21 4.53 2.19; N -1.21 9.83 2.19; N 7.98 -0.26 2.19"}}], "denser_layers": "With 9 copies PET-MAD's relaxations left no such layer: a copy rose out of contact with the slab (32 starts). DFT didn't try that count. So the last row is where the search ended, and a real layer may saturate before or after it.", "lower_structures": ["In rev-vdW-DF2, with 7 in the cell, a start in which a copy rose out of contact with the slab ended 0.36 eV a cell lower, so that layer is at best metastable."], "whether_the_methods_agree_on_further_copies": {"margin_eV": 0.05, "on_each_member's_sign": {"agree": 4, "disagree": 4}, "on_each_pair's_order": {"agree": 25, "disagree": 0, "too_close_to_tell": 3}}, "at_equilibrium": {"about": "Which of these counts, or none, has the lowest free energy under 10 Pa of NH3 as an ideal gas. Every copy is given the last one's harmonic vibrations, or the nearest row's where that copy isn't bound as most are, with modes under 50 cm⁻¹ raised to that. The entropy of their arrangement is left out, so it's rough, and it says nothing of how fast the layer forms, or of whether it reacts instead.", "°C": [200, 300, 400], "copies": {"rev-vdW-DF2": [0, 0, 0], "r²SCAN+rVV10": [0, 0, 0], "optB88-vdW": [0, 0, 0], "RPBE": [0, 0, 0]}, "the_next_lowest_in_rev-vdW-DF2": ["1, at +0.14 eV a cell", "1, at +0.36 eV a cell", "1, at +0.57 eV a cell"]}, "run_times": ["a search for a fragment's layers with the learned potential PET-MAD (100 atoms): 1,502 s on 16 vCPUs (AMD EPYC).", "anneals by molecular dynamics, and relaxations with a learned potential, and not DFT, 8 runs (68 to 96 atoms): 61 to 134 s each on one shared H100.", "relaxations with a learned potential, and not DFT, 8 runs (68 to 96 atoms): 1 to 2 s each on one shared H100.", "rev-vdW-DF2 relaxation of a slab in our DFT code, 30 runs (64 to 96 atoms): 22 to 432 s each on 16 vCPUs (AMD EPYC).", "rev-vdW-DF2 single point on a slab in our DFT code, with a search for lower electronic states, 10 runs (64 to 96 atoms): 13 to 271 s each on 16 vCPUs (AMD EPYC).", "r²SCAN+rVV10 single point on a slab in our DFT code, with a search for lower electronic states, 9 runs (64 to 96 atoms): 57 to 198 s each on 16 vCPUs (AMD EPYC).", "optB88-vdW single point on a slab in our DFT code, with a search for lower electronic states, 9 runs (64 to 96 atoms): 25 to 58 s each on 16 vCPUs (AMD EPYC).", "RPBE single point on a slab in our DFT code, with a search for lower electronic states, 9 runs (64 to 96 atoms): 15 to 45 s each on 16 vCPUs (AMD EPYC).", "rev-vdW-DF2 force constants of an adsorbate by finite differences in our DFT code, 8 runs (68 to 96 atoms): 293 to 403 s each on 16 vCPUs (AMD EPYC)."]}